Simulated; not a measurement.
{"subject": "A step of wet etching: the Ge–Ge bond of GeH(GeH₃)F–GeH₃, attacked in water by HO₂⁻, as an oxidant, with 3 further water molecules", "context": "The cluster is a free molecule that stands for one site of germanium, with no lattice to hold it. The etchant is met in the SC-1 clean. Clusters and etchants are crossed systematically, so this needn't be a workable etch, and one step's rate isn't a film's etch rate.", "cluster_smiles": "[F][GeH:1]([GeH3])[GeH3:2]", "etchant_smiles": "[O-:3][OH:4]", "numbered_atoms": "1 is the centre, 2 leaves it, and 3 or an atom like it attacks, and parts from 4. Protons on N, O, S and halogens are free to move, so the names are of the starting forms.", "total_charge": -1, "method": {"search": "A learned potential (OrbMol-v2), with a correction for the solvent that we fitted to DFT, searched at random for the complexes, intermediates and saddles, with protons passing directly or by way of the other molecules. It kept only paths on which the named etchant breaks the named bond, though a water may bind the centre too, and which leave the cluster's other bonds whole. So an attack by another of the molecules, on another bond or on a capping group may be faster. Most of that search ran on a quicker network that we taught to copy the potential, which then refined the lowest. All structures are closed shells, so no path by way of radicals, or of the solid's own electrons and holes, was searched.", "structures_and_vibrations": "B3LYP-D4 in PySCF, in a C-PCM continuum of water with SMD's radii (but at least 2 Å for metals), then converged the lowest candidates, followed each saddle downhill to both its ends by relaxations in short steps, and gave the vibrations, by differences of its forces. Its basis is def2-SVP on H to F, and def2-TZVP on heavier atoms without the main groups' f functions, with diffuse functions on N, chalcogens and halogens. Every structure, vibration and energy here is from DFT or beyond. ", "energies": "Final energies are single points by PySCF, in the def2-TZVPD basis with density fitting, in SMD's continuum of water at 25 °C, with SMD18's radii for Br and I and at least 2 Å for each metal. Elements past Kr have def2's scalar-relativistic core potentials, and there is no other relativity, no spin–orbit coupling and no counterpoise correction. The second continuum is C-PCM, with 1.2 times the van der Waals radii (1.32 Å for H, and at least 2.4 Å for metals) and no surface tensions. The values in a vacuum are on the same structures. There most ions with two or more negative charges don't bind their last electrons, which only the basis holds in. CCSD(T) is a composite estimate of its basis limit in a vacuum, with ωB97M-V's solvation energy added: Hartree–Fock in quadruple zeta, MP2's correlation extrapolated from triple and quadruple zeta (both by PySCF), and Psi4's DLPNO-CCSD(T) less its local MP2 in triple zeta, with its normal cut-offs, but for a tight one on pairs and looser ones on triples. The bases are jun-cc-pV(n+d)Z for H, B to F and Al to Cl, cc-pwCVnZ for the d block, and aug-cc-pwCVnZ less its highest diffuse shell for the heavier p block, with core potentials from Cu on. The d block's outer cores and the heavier p block's d shells are correlated, and other cores are frozen. On 14 small reactions of ours, the local approximation was 0.014 eV (0.6% of their mean size) from canonical CCSD(T) on average, and at most 0.04 eV (3%), and bound every complex a little too weakly.", "charges_and_bond_orders": "Charges, Wiberg's bond orders (both in intrinsic atomic orbitals) and frontier levels are ωB97M-V's in SMD. Atoms are numbered by their lines in that point's own structure, and angles are in degrees.", "free_energies": "A free energy adds to each method's energy the zero-point and thermal terms of a rigid rotor and harmonic oscillator, with Grimme's free-rotor entropy for soft modes, at 1 mol/L. Each state is the lowest arrangement that was found for it, with no symmetry number or entropy of conformers, so values are for one bond. Changes of conformer and of hydrogen bonds, the moves of protons away from an intermediate's centre or within the reactants' and products' complexes, and a metal's uptake of water are all taken to be fast.", "barriers_and_rates": "The barrier is the largest rise in free energy along the path, from the separate reactants, their complex, or any intermediate that is reached before that rise's top. B3LYP-D4, with estimated thermal terms, judges which minima off the path are so reached. But where such a minimum seemed deep enough to raise the barrier, and its way in lay within about 30 kJ/mol of that top, ωB97M-V at 25 °C settles it for all methods. Every method's barrier is along the path that is lowest by ωB97M-V, which needn't be its own lowest. Rates are Eyring's, with no tunnelling or recrossing. The continuum is that of pure water at 25 °C at every temperature, which is a rough stand-in for a hot or concentrated bath, and its own entropy is counted in the energy. Bringing molecules together costs a gas's entropy here, so a barrier from the separate reactants probably grows too fast with temperature, by roughly 15 kJ/mol in 100 K, and these rates give no reliable activation energy."}, "known_errors": "These calculations missed their check against measurements, in every method. On 31 measured rates of molecules in water, ωB97M-V's barriers are 13 kJ/mol (17%) off on average, which is over a hundredfold in rate. It orders 49 of 53 clearly different pairs of molecules' rates rightly, but its differences are about as far off as the measured ones are large. Against 19 etch rates of Si, Ge and their compounds, each taken as one site's barrier, it's 27 kJ/mol (30%) off, and orders only 16 of 21 clear pairs rightly, so it doesn't predict selectivities. Its 22 activation energies are 30 kJ/mol (51%) too low on average. No molecule tested an oxidation, fluoride's attack on Si, or any bond of Si or Ge but Si–O, and nothing tested HfO₂, ZrO₂, a low-k film or any III–V compound but AlN. For bonds of Ge, ωB97M-V rightly makes SiGe slower than Si in TMAH, but with a barrier 40 kJ/mol (46%) too high. That of Ge in H₂O₂ is 57 (83%) too high, which wrongly makes it slower than Si there, though it really etches far faster. In our oxidations by peroxides, ωB97M-V is on average 14 kJ/mol (about 12% of the barrier) above CCSD(T) at 100 highest saddles whose O–O is over 1.7 Å, by up to 49, but on average level with it at 292 shorter ones. So a barrier with a long O–O is probably too high, and its choice between two mechanisms with unlike O–O lengths is unreliable. The products' complex is the lowest oxidised form that was found, which may lie further steps beyond the last saddle. In our own tests, three new searches in place of the one, with an earlier and less thorough way of following them up, moved 102 barriers by 4 kJ/mol (6%) on average, 13 of them by over 10, and by at most 26. Converging and vibrating the structures again in a triple-zeta basis on every atom moved 21 smaller cases' barriers by 1.2 kJ/mol (1.4%) on average, and by at most 4. The forces leave out the grid's response. Adding it, on a finer grid, moved 34 structures' free energies by 0.3 kJ/mol on average (0.4% of a typical barrier), and by at most 3.", "separate_reactants": {"about": "The zero of every level is the cluster alone at 1 mol/L, and the etchant together with its waters at 1 mol/L, each in the continuum. The etchant's waters are arranged as in a further search, for forms with fewer hydrogen bonds, whose softer vibrations lower the free energy. ", "cluster": {"centre": "Ge2", "centre's_charge": 0.63, "centre's_neighbours": [{"atoms": "Ge2–Ge4", "group": "GeH₃, which leaves", "length_ang": 2.442, "bond_order": 0.97, "charge": 0.28}, {"atoms": "Ge2–F1", "group": "F", "length_ang": 1.829, "bond_order": 0.57, "charge": -0.62, "hydrogen_bonds_accepted": 0, "angle_from_the_leaving_atom": 104}, {"atoms": "Ge2–Ge3", "group": "GeH₃", "length_ang": 2.442, "bond_order": 0.97, "charge": 0.28, "angle_from_the_leaving_atom": 117}, {"atoms": "Ge2–H5", "group": "H", "length_ang": 1.546, "bond_order": 0.94, "charge": -0.09, "angle_from_the_leaving_atom": 113}], "highest_filled_eV": -9.342, "lowest_empty_eV": 1.012}, "etchant_with_its_waters": {"molecules": "HO₂⁻ + 3 H₂O", "highest_filled_eV": -8.871, "imaginary_modes_counted_as_real_per_cm": ["54i"]}}, "mechanism": "oxidation in several steps", "lowest_path_found": [{"point": "held point 1", "what": "No lower saddle was found for this part, in which Ge2–O6 forms. In its place this is the structure relaxed with Ge2–O6 held apart, from which DFT falls to the bonded side when it's let go.", "force_left_on_that_bond_eV_per_ang": 0.09, "free_energy_at_25_C_kJ_per_mol": {"ωB97M-V": 29.7, "PBE0-D3(BJ)": 31.7, "r²SCAN-D4": 29.2, "LC-ωPBE-D3(BJ)": 31.8, "ωB97M-V in C-PCM": 37.0}, "energy_without_thermal_terms_by_ωB97M-V_kJ_per_mol": -31.7, "centre": "Ge2", "centre's_charge": 0.62, "centre's_neighbours": [{"atoms": "Ge2–Ge4", "group": "GeH₃, which leaves", "length_ang": 2.443, "bond_order": 0.97, "charge": 0.27}, {"atoms": "Ge2–F1", "group": "F", "length_ang": 1.836, "bond_order": 0.56, "charge": -0.62, "hydrogen_bonds_accepted": 0, "angle_from_the_leaving_atom": 103}, {"atoms": "Ge2–Ge3", "group": "GeH₃", "length_ang": 2.443, "bond_order": 0.96, "charge": 0.28, "angle_from_the_leaving_atom": 120}, {"atoms": "Ge2–O6", "group": "O(O)", "length_ang": 3.457, "bond_order": 0, "charge": -0.55, "hydrogen_bonds_accepted": 3, "angle_from_the_leaving_atom": 73}, {"atoms": "Ge2–H10", "group": "H", "length_ang": 1.545, "bond_order": 0.94, "charge": -0.09, "angle_from_the_leaving_atom": 114}]}, {"point": "intermediate 1", "what": "an adduct", "molecules": "Ge₃H₈O₂F⁻ + 3 H₂O", "free_energy_at_25_C_kJ_per_mol": {"ωB97M-V": 0.2, "PBE0-D3(BJ)": 7.2, "r²SCAN-D4": -0.3, "LC-ωPBE-D3(BJ)": 5.9, "ωB97M-V in C-PCM": -9.7}, "energy_without_thermal_terms_by_ωB97M-V_kJ_per_mol": -76.5, "centre": "Ge2", "centre's_charge": 0.59, "centre's_neighbours": [{"atoms": "Ge2–Ge4", "group": "GeH₃, which leaves", "length_ang": 2.436, "bond_order": 0.96, "charge": 0.26}, {"atoms": "Ge2–F1", "group": "F", "length_ang": 2.087, "bond_order": 0.3, "charge": -0.69, "hydrogen_bonds_accepted": 1, "angle_from_the_leaving_atom": 88}, {"atoms": "Ge2–Ge3", "group": "GeH₃", "length_ang": 2.439, "bond_order": 0.96, "charge": 0.24, "angle_from_the_leaving_atom": 119}, {"atoms": "Ge2–O5", "group": "O(O)", "length_ang": 2.023, "bond_order": 0.45, "charge": -0.53, "hydrogen_bonds_accepted": 1, "angle_from_the_leaving_atom": 97}, {"atoms": "Ge2–H10", "group": "H", "length_ang": 1.543, "bond_order": 0.92, "charge": -0.1, "angle_from_the_leaving_atom": 119}]}, {"point": "saddle 1", "what": "Between the two ends of its descents, Ge4–O6 forms, Ge2–Ge4 breaks and O5–O6 breaks.", "unstable_mode_per_cm": "478i", "that_mode_mostly_changes": ["O5–O6", "Ge4–O6"], "free_energy_at_25_C_kJ_per_mol": {"ωB97M-V": 89.4, "PBE0-D3(BJ)": 76.3, "r²SCAN-D4": 38.6, "LC-ωPBE-D3(BJ)": 118.7, "ωB97M-V in C-PCM": 78.9}, "energy_without_thermal_terms_by_ωB97M-V_kJ_per_mol": 15.1, "centre": "Ge2", "centre's_charge": 0.8, "centre's_neighbours": [{"atoms": "Ge2–Ge4", "group": "GeH₃(O), which leaves", "length_ang": 2.615, "bond_order": 0.62, "charge": 0.18}, {"atoms": "Ge2–F1", "group": "F", "length_ang": 1.934, "bond_order": 0.41, "charge": -0.63, "hydrogen_bonds_accepted": 1, "angle_from_the_leaving_atom": 158}, {"atoms": "Ge2–Ge3", "group": "GeH₃", "length_ang": 2.451, "bond_order": 0.92, "charge": 0.22, "angle_from_the_leaving_atom": 100}, {"atoms": "Ge2–O6", "group": "O(Ge)(O)", "length_ang": 1.867, "bond_order": 0.64, "charge": -0.54, "hydrogen_bonds_accepted": 1, "angle_from_the_leaving_atom": 66}, {"atoms": "Ge2–H10", "group": "H", "length_ang": 1.549, "bond_order": 0.9, "charge": -0.11, "angle_from_the_leaving_atom": 97}], "other_changing_bonds": [{"atoms": "Ge4–O6", "length_ang": 2.533, "bond_order": 0.21}, {"atoms": "O5–O6", "length_ang": 1.695, "bond_order": 0.74}]}, {"point": "the products' complex", "molecules": "Ge₃H₈O₂F⁻ + 3 H₂O", "free_energy_at_25_C_kJ_per_mol": {"ωB97M-V": -366.3, "PBE0-D3(BJ)": -342.8, "r²SCAN-D4": -357.2, "LC-ωPBE-D3(BJ)": -361.6, "ωB97M-V in C-PCM": -365.3}, "energy_without_thermal_terms_by_ωB97M-V_kJ_per_mol": -444.0, "centre": "Ge2", "centre's_charge": 1.03, "centre's_neighbours": [{"atoms": "Ge2–Ge4", "group": "GeH₃(O), which leaves", "length_ang": 3.256, "bond_order": 0, "charge": 0.81}, {"atoms": "Ge2–F1", "group": "F", "length_ang": 2.359, "bond_order": 0.17, "charge": -0.67, "hydrogen_bonds_accepted": 2}, {"atoms": "Ge2–Ge3", "group": "GeH₃", "length_ang": 2.432, "bond_order": 0.93, "charge": 0.25}, {"atoms": "Ge2–O5", "group": "O(Ge)", "length_ang": 1.823, "bond_order": 0.71, "charge": -0.92, "hydrogen_bonds_accepted": 1}, {"atoms": "Ge2–O6", "group": "OH", "length_ang": 1.869, "bond_order": 0.65, "charge": -0.93, "hydrogen_bonds_accepted": 0}, {"atoms": "Ge2–H10", "group": "H", "length_ang": 1.533, "bond_order": 0.9, "charge": -0.11}]}], "barrier": {"at_25_C_kJ_per_mol": {"ωB97M-V": 89.4, "PBE0-D3(BJ)": 76.3, "r²SCAN-D4": 38.9, "LC-ωPBE-D3(BJ)": 118.7, "ωB97M-V in C-PCM": 88.6}, "range_over_the_methods_kJ_per_mol": 79.8, "that_range_as_percent_of_ωB97M-V's_barrier": 89, "by_ωB97M-V_it_runs": "from the separate reactants to saddle 1", "its_parts_by_ωB97M-V_kJ_per_mol": {"energy_in_a_vacuum": -67.2, "the_continuum": 82.3, "zero_point_energy": 10.6, "thermal_enthalpy": -3.8, "minus_T_times_entropy": 67.6}, "the_same_rise_by_the_structures'_B3LYP-D4_kJ_per_mol": 79.2}, "rates": [{"celsius": 25, "barrier_by_ωB97M-V_kJ_per_mol": 89.4, "log10_of_the_rate_per_second_with_1_mol_per_L_of_etchant": {"ωB97M-V": -2.9, "PBE0-D3(BJ)": -0.6, "r²SCAN-D4": 6.0, "LC-ωPBE-D3(BJ)": -8.0, "ωB97M-V in C-PCM": -2.7}, "log10_of_the_dilute_rate_constant_from_the_separate_reactants_by_ωB97M-V_L_per_mol_s": -2.9}, {"celsius": 80, "barrier_by_ωB97M-V_kJ_per_mol": 101.1, "log10_of_the_rate_per_second_with_1_mol_per_L_of_etchant": {"ωB97M-V": -2.1, "PBE0-D3(BJ)": -0.1, "r²SCAN-D4": 5.4, "LC-ωPBE-D3(BJ)": -6.4, "ωB97M-V in C-PCM": -0.5}}], "no_reactants'_complex": "By ωB97M-V at 25 °C, the lowest that was found lies above both the separate reactants and a saddle or held point that leads on from it, so it's left out, and the path starts from the separate reactants.", "net_reaction": {"about": "That bond's reaction with the neutral reagent, between separate molecules in the continuum with no explicit water, each at 1 mol/L but for water, which is pure. The path's own products may differ from these, as by taking up water. Against eight measured equilibria, ωB97M-V's net reactions are 28 kJ/mol (109%) too favourable for the four in which HF replaces a borate's OH, and 6 (47%) off on average for the rest.", "smiles": "OO + [F][GeH]([GeH3])[GeH3] >> O + [F][GeH]([GeH3])[O][GeH3]", "free_energy_at_25_C_kJ_per_mol": {"ωB97M-V": -367.5, "PBE0-D3(BJ)": -351.0, "r²SCAN-D4": -361.3, "LC-ωPBE-D3(BJ)": -366.1, "CCSD(T)": -373.9, "ωB97M-V in C-PCM": -362.2}, "energy_without_thermal_terms_by_ωB97M-V_kJ_per_mol": -383.1}, "starts_in_the_search": 8010, "series": ["Ge(GeH₃)–GeH₃, with H or F on the centre, in which what changes is the number of F groups on the centre", "GeH(GeH₃)F–GeH₃ with each etchant"], "structures_ang": {"the separate cluster": ["F 1.054 2.004 -0.626", "Ge 0.324 0.703 0.434", "Ge -2.019 0.605 -0.248", "Ge 1.699 -1.270 0.008", "H 0.530 1.302 1.844", "H -2.104 0.180 -1.725", "H -2.745 -0.435 0.626", "H -2.685 1.982 -0.069", "H 3.180 -0.958 0.292", "H 1.537 -1.699 -1.462", "H 1.228 -2.412 0.928"], "held point 1": ["F -3.099 1.681 1.729", "Ge -1.493 1.105 1.053", "Ge -1.426 2.171 -1.144", "Ge -1.680 -1.323 1.238", "O 2.267 0.714 -1.002", "O 1.405 -0.225 -0.284", "O 2.061 0.136 2.241", "O -0.101 -1.300 -2.166", "O 2.825 -2.466 -0.331", "H -0.509 1.742 2.060", "H -2.231 3.484 -1.080", "H 0.024 2.500 -1.549", "H -2.047 1.245 -2.207", "H -2.328 -1.650 2.599", "H -0.303 -1.997 1.153", "H -2.588 -1.852 0.112", "H 0.442 -0.862 -1.441", "H 1.388 0.724 2.614", "H 1.783 0.016 1.280", "H 1.667 1.461 -1.174", "H -0.907 -0.768 -2.228", "H 2.564 -2.917 -1.147", "H 2.286 -1.618 -0.327"], "intermediate 1": ["F 2.152 0.042 0.908", "Ge 0.513 0.676 -0.218", "Ge 0.216 -1.669 -0.820", "Ge 2.041 2.059 -1.517", "O -1.200 1.359 -1.052", "O -1.267 1.035 -2.465", "O -2.958 -0.246 0.230", "O -1.803 -0.869 2.746", "O 1.014 -1.028 3.012", "H -0.060 1.235 1.101", "H 0.117 -2.549 0.444", "H 1.443 -2.154 -1.625", "H -1.043 -1.926 -1.676", "H 1.302 2.853 -2.618", "H 3.116 1.186 -2.199", "H 2.766 3.072 -0.604", "H -0.841 1.806 -2.880", "H -2.964 -1.074 -0.273", "H -2.357 0.353 -0.289", "H -0.822 -0.900 2.724", "H -2.097 -0.644 1.836", "H 1.489 -0.647 2.227", "H 1.242 -1.970 3.007"], "saddle 1": ["F 1.594 -0.215 -1.463", "Ge 0.340 1.168 -0.959", "Ge -1.564 -0.076 -1.871", "Ge -0.905 2.867 0.591", "O 2.137 0.058 1.310", "O 0.875 1.081 0.828", "O 0.951 -2.807 -1.328", "O 1.078 -2.470 1.460", "O -0.978 -0.653 2.164", "H 1.065 2.208 -1.849", "H -2.772 0.866 -2.049", "H -1.224 -0.712 -3.237", "H -1.962 -1.199 -0.894", "H -1.849 2.300 1.679", "H -1.825 3.626 -0.417", "H -0.030 3.955 1.262", "H -0.435 -1.450 1.986", "H 1.172 -1.851 -1.436", "H 0.045 -2.890 -1.663", "H 1.519 -1.584 1.428", "H 0.976 -2.708 0.512", "H 2.235 0.434 2.201", "H -0.443 0.053 1.746"], "the products' complex": ["F -0.071 0.773 -1.185", "Ge 0.142 -1.367 -0.218", "Ge 2.455 -0.993 -0.871", "Ge -0.034 1.192 1.787", "O -0.454 -0.499 1.271", "O 0.147 -3.086 0.515", "O 1.634 2.664 -1.661", "O -3.187 -0.569 1.135", "O -2.700 1.040 -1.202", "H -1.002 -1.622 -1.206", "H 2.527 -0.853 -2.404", "H 3.027 0.282 -0.229", "H 3.325 -2.195 -0.445", "H -1.062 2.171 1.203", "H 1.403 1.517 1.364", "H -0.160 1.127 3.322", "H 0.890 -3.211 1.125", "H 0.982 1.933 -1.472", "H 2.476 2.322 -1.328", "H -3.457 -1.468 0.896", "H -2.204 -0.622 1.248", "H -1.712 0.965 -1.213", "H -2.966 0.498 -0.431"]}, "run_times": ["search by a learned potential (OrbMol-v2) plus a model of solvation, 4 runs (11 to 23 atoms): 69 to 2,041 s each on 16 vCPUs (AMD EPYC).", "convergence of saddles, with the descents to their ends, by B3LYP-D4 in C-PCM water, in PySCF, 2 runs (23 atoms): 732 to 1,085 s each on 8 vCPUs (AMD EPYC).", "relaxation of the lowest candidates by B3LYP-D4 in C-PCM water, in PySCF, 3 runs (23 atoms): 419 to 536 s each on 8 vCPUs (AMD EPYC, Intel Xeon).", "vibrations by B3LYP-D4 in C-PCM water, in PySCF, 6 runs (12 to 23 atoms): 122 to 908 s each on 16 vCPUs (AMD EPYC, Intel Xeon).", "relaxation of the lowest candidates by B3LYP-D4 in C-PCM water, in PySCF, 5 runs (3 to 12 atoms): 17 to 221 s each on 4 vCPUs (AMD EPYC).", "vibrations by B3LYP-D4 in C-PCM water, in PySCF, 4 runs (3 to 12 atoms): 7 to 311 s each on 4 vCPUs (AMD EPYC).", "search by a learned potential (OrbMol-v2) plus a model of solvation, 2 runs (3 to 4 atoms): 10 to 60 s each on 4 vCPUs (AMD EPYC).", "def2-TZVPD single points in PySCF, in four functionals in SMD water, and in ωB97M-V also in C-PCM and a vacuum, 10 runs (3 to 23 atoms): 18 to 1,017 s each on 4 vCPUs (AMD EPYC, Intel Xeon)."]}